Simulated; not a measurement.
{"formula": "RbBrF6", "space_group": "R-3m", "property": "point defect", "of": {"defect": "F vacancy"}, "method": {"name": "r²SCAN supercell at one k-point, searched from several starting structures in PBEsol, corrected for its size, and set against HSE06's band edges", "program": "VASP 6.6.1, with our DFT code for the band edges and the permittivity, and pydefect 0.10.1 for the correction", "known_error": "Seven anion vacancies' levels were 0.6 eV from measured ones on average; formation energies were 0.5 eV off for Schottky and Frenkel pairs, nearly all in halides, and a like calculation of neutral oxygen vacancies was 0.8 eV off."}, "notes": ["Charges from +1 to −1 were calculated, in a supercell of 64 atoms whose images lie 10.3 Å apart. There, at one mean-value k-point, away from Γ, VASP relaxed four defect structures with PBEsol, and then, with r²SCAN, the best at each charge that the defect held. A relaxation stops, often at its first step in the second functional, once it is predicted to gain under 4 meV more in the first or 8 meV in the second, and that gain is counted. One that runs out of steps may have up to 50 meV left. The size correction (after Kumagai and Oba) uses a static permittivity of 6.4 to 7.1 by axis.", "The remaining notes are on the crystal's structure and ground state.", "The gap of a halide in r²SCAN is typically 25 to 35% too narrow, by our tests."], "caution": "Some of these results are doubtful; see the notes after them.", "structure": {"cell": {"a": 7.761, "c": 7.575}, "sites": [["Rb", "3a", 0, 0, 0], ["Br", "3b", 0, 0, 0.5], ["F", "18h", 0.1127, 0.8873, 0.6469]], "relaxed_in": "r²SCAN", "starting_structure": "a calculated one from the Materials Cloud three-dimensional crystals database, as copied in the data set Massive Atomic Diversity"}, "values": {"stable_charges": null, "transition_levels": null, "formation_energy_with_fermi_level_at_valence_band_top_eV": null, "formation_energy_with_fermi_level_in_mid_gap_eV": null}, "ground_state": {"method": "r²SCAN", "program": "our DFT code", "energy_above_hull_meV_per_atom": 0, "magnetic_order": "none"}, "notes_on_the_results": {"notes": ["The band edges are HSE06's, by our DFT code, 5.2 eV apart. Aligned by the mean electrostatic potential, HSE06's valence-band top lies 0.58 eV below r²SCAN's, and its conduction-band bottom 0.36 eV above r²SCAN's, whose gap is 4.22 eV with the supercell's settings. Unless it is said below, a deep level stays put while those edges move, so its depth changes by that edge's shift.", "The defect's levels aren't settled, since at a charge of −1 a run didn't finish or didn't settle.", "The study goes on without counting those runs of the defect, so none of the numbers below is settled. That leaves no calculated state at a charge of −1, though one there may be stable. It may lie far lower, so any formation energy below may be far too high, and any charge beyond those that were calculated is a guess. As the Fermi level rises through the gap, the defect's charge goes from +1 to 0. (+1/0) lies 1.72 eV above the valence-band top and 3.43 eV below the conduction-band bottom. A missing state could only deepen the donor level.", "At a charge of +1, its nearest Br (at first 1.88 Å away) moves about 0.3 Å inwards. At a charge of 0, with one unpaired electron and 85% of the atoms' spin on one F and one Br, its nearest Br (at first 1.88 Å away) moves about 0.15 Å inwards.", "Formation energy, not settled: 0.91 eV with the Fermi level in mid-gap (−0.82 eV at the valence-band top and 0.91 eV at the conduction-band bottom), with a chemical potential, counted from the element at 0 K, of −1.07 eV for F, in equilibrium with solid RbBrF₄ from OQMD. By these energies the crystal can't form from Br₂ and F₂ at 1000 K and 1 bar (−1.08 eV for Br and −1.09 eV for F), so the growth that needs the least of those gases is taken, whether or not it is the best. Where the energy is below zero, the defect would form until it had moved the Fermi level.", "At a charge of +1 the defect can capture an electron from the conduction-band bottom, which frees 3.43 eV. Its luminescence isn't settled, since its levels aren't, so these numbers are only for information. The atoms then move, by 4.9 amu^½ Å in mass-weighted distance, and give 2.36 eV to phonons, so the emission peaks at 1.07 eV. Of that relaxation, 0.49 eV is the correction for the cell's size, mostly for the ions' polarisation beyond it. The motion and its forces are only those within the cell. By the forces that set off that motion, the phonons' mean energy is 57 meV, and so the Huang–Rhys factor is 42. That makes the band 0.86 eV wide at half its height in the cold, and 0.96 eV at 300 K. The two states' parabolas cross 0.12 eV up, which is the classical barrier to capture without light. Any error in HSE06's gap passes into these energies.", "At a charge of −1 at least one starting structure didn't settle, or rearranged the whole cell, and is left out.", "Another form of this crystal is 3 meV per atom lower, so this one may be unstable to a distortion that this supercell can't hold."]}, "run_times": {"this_property": ["Our DFT code, r²SCAN single point (8 atoms, 108 k-points): 5 s on 4 vCPUs (Intel Xeon).", "Our DFT code, HSE06 single point with band energies (8 atoms, 54 k-points, bands at 6 k-points): 28 s on 16 vCPUs (Intel Xeon).", "Our DFT code, r²SCAN single point with band energies (8 atoms, 175 k-points, bands at 4 k-points): 6 s on 4 vCPUs (Intel Xeon).", "Our DFT code, r²SCAN DFPT Γ-point phonons, permittivity and Born charges with their ground state (8 atoms, 108 k-points, further k-points of its own for the field's response): 13 s on 16 vCPUs (AMD EPYC).", "pydefect, finite-size charge corrections, 3 runs: 2 s each on 4 vCPUs (AMD EPYC), summing to 6 s.", "Its runs, timed or not, include those on the perfect crystal, and any on an element, but not those behind its hull of competing phases."]}}